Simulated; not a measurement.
{"formula": "BaF4", "space_group": "P2_1/m", "property": "refractive index and optical absorption", "method": {"name": "r²SCAN by independent particles, moved to HSE06's gap, without excitons, local fields, phonons or spin–orbit coupling", "program": "dft", "known_error": "In our tests on 54 crystals with direct gaps over 1.2 eV, it missed the refractive index measured below the gap by 3% on average, while Abbe numbers were about a quarter too high, and absorption near the edge was often only half the measured."}, "notes": ["The onsets share the error of HSE06's gap. In our tests on 150 semiconductors to which it gave 1 to 4 eV, HSE06 missed the measured gap by 0.3 eV on average, and was up to about 1 eV too narrow in ionic ones.", "Coordinates of k are in the reciprocal axes of the conventional cell.", "The remaining notes are on the crystal's structure and ground state.", "The gap of a halide in r²SCAN is typically 25 to 35% too narrow, by our tests."], "values": {"refractive_index_at_long_wavelengths": 2.03, "electronic_permittivity": 4.67, "refractive_index_at_589_nm": 2.26, "refractive_index_at_589_nm_by_polarisation": {"at 34° from c": 1.51, "at 3° from b": 1.51, "at 36° from a": 3.77}, "birefringence_at_long_wavelengths": 1.589, "birefringence_at_589_nm": 2.262, "abbe_number": 4.5, "onset_of_direct_absorption_at_1_per_μm_eV": 3.13, "onset_above_band_gap_eV": 0.0, "onset_of_direct_absorption_at_10_per_μm_eV": 3.13, "direct_absorption_at_589_nm_per_μm": 0, "efficiency_of_an_ideal_solar_cell_0.5_μm_thick_by_direct_absorption_percent": 3.2}, "structure": {"cell": {"a": 4.569, "b": 4.696, "c": 6.552, "beta": 92.22}, "sites": [["Ba", "2e", 0.2491, 0.25, 0.2516], ["F", "2e", 0.1072, 0.25, 0.6792], ["F", "2e", 0.3976, 0.25, 0.8244], ["F", "2e", 0.7352, 0.25, 0.4928], ["F", "2e", 0.7657, 0.25, 0.0082]], "relaxed_in": "r²SCAN", "starting_structure": "a calculated one from the Open Quantum Materials Database"}, "ground_state": {"method": "r²SCAN", "program": "dft", "energy_above_hull_meV_per_atom": 12, "magnetic_order": "none"}, "notes_on_the_results": {"notes": ["Every transition is moved up by 1.02 eV, which makes the least direct gap 3.13 eV, as in HSE06. That is also its band gap.", "The transition across r²SCAN's least direct gap, at a point near k = (0.18, 0, 0.2), is allowed: its Kane energy 2|p|²/m is 1.78 eV, as a mean over polarisations. That is summed over the 2 transitions within about 0.03 eV of the lowest.", "Some polarisation reaches 1 per μm at 3.13 eV, and at 3.51 eV all of them do, a spread of 0.39 eV. The first polarisation lies at 36° from a and the last at 48° from b, 90° apart.", "Up to 10 eV, the mean ε₂, smoothed, has peaks of 24 at 3.3 eV, 0.13 at 4.7 eV and 1.9 at 9.1 eV.", "The mean indices, the absorption, its onsets and the efficiency are from n and k averaged over the three principal polarisations, whose permittivities are the eigenvalues of the complex tensor. The electronic permittivity is the mean of those eigenvalues in the static limit, and so needn't be the mean index squared.", "Sunlight (AM1.5G) offers 1.3 mA/cm² above the band gap of 3.13 eV, of which a film 500 nm thick on a mirror, with no reflection at its front, absorbs 1.3. With only the radiative loss of a perfect absorber with that gap, a film's efficiency would be 3.2%.", "At photon energies where a polarisation has a negative ε₁ and an ε₂ under 0.05, it reflects light and hardly absorbs it, so its k counts as zero in the absorption, the onsets and the efficiency.", "The remaining notes are on the crystal's structure and ground state.", "The crystal's structure is within 0.1 Å of space group R-3m.", "The crystal's relaxation began in space group P-1 with 10 atoms in the primitive cell, and ended within 0.03 Å of the higher symmetry of space group P2_1/m."]}, "run_times": {"this_property": ["HSE06 single point with band energies (10 atoms, 64 k-points, bands at 8 k-points): 17 s on 16 vCPUs (AMD EPYC).", "r²SCAN single point with independent-particle optics, 2 runs (10 atoms, 108 k-points): 14 s (1 k-point for the optics, 25 empty bands) and 11 min (41 empty bands) on 4 vCPUs (AMD EPYC).", "Together these used 48 vCPU-minutes."]}}